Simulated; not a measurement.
{"formula": "Ba2Pt3ZnSi4", "space_group": "P-4m2", "property": "orbital make-up of the electronic states", "method": {"name": "r²SCAN, with Löwdin's projections of the states", "program": "our DFT code", "known_error": "In our tests on 61 crystals, our DFT code and VASP agreed within 0.05 eV on a centre and 1 point on a share nine times in ten, but another choice of orbitals often changes a share by 10 to 60% of itself, and typically moves a centre by 0.1 eV, or by 0.3 for an early metal's d and 0.7 for a metal's p."}, "notes": ["Our DFT code projects the states on free atoms' orbitals, made orthogonal by Löwdin's method, and our own script averages over energy, so counts and shares are approximate.", "A shell's centre is the mean energy of the middle 80% of its filled states, over all its element's atoms, and its marks are the means around their 10% and 90% points. Its count includes its share of the bonds, so a formally empty shell has one too.", "In our tests against measurement (in arXiv:1505.05245 and arXiv:2007.11150), r²SCAN put the d states of Zn and Cd 1.6 to 3.2 eV too high.", "Energies are from the Fermi level, and states are counted down to −12 eV, or −17 for Ba 5p, Zn 3d and Si 3p. A shell may have gaps between its marks, so its centre is a mean and needn't be a level. Weight in a distant band can pull a mark far out, and the centre too.", "Densities of states are of both spins, and are converged to about 5%, except beside narrow peaks and in dips. Those at the Fermi level are averaged over about 0.1 eV, so beside a steep edge they take in its tail.", "The rest of the states lies in shells that aren't named, such as most elements' outer s, or in no orbital, as between the atoms. Most metals' empty p shells aren't projected on, so their neighbours' counts and shares take in part of that weight.", "The empty d shell of Ba is projected on for the shares, and not for the counts.", "The d shell of Ba is wide enough to take in part of the neighbours' states, so its weight at the Fermi level can be too high.", "These states are calculated without spin–orbit coupling, which would split Ba 5p and Pt 5d."], "structure": {"cell": {"a": 4.405, "c": 10.174}, "sites": [["Ba", "2g", 0, 0.5, 0.2508], ["Pt", "1a", 0, 0, 0], ["Pt", "2g", 0, 0.5, 0.614], ["Zn", "1b", 0.5, 0.5, 0], ["Si", "1c", 0.5, 0.5, 0.5], ["Si", "1d", 0, 0, 0.5], ["Si", "2g", 0, 0.5, 0.8714]], "relaxed_in": "r²SCAN", "starting_structure": "a guess, made by putting other elements into a known structure and scaling its cell"}, "values": {"filled_shells": {"Ba 5p": {"electrons_per_atom": 6.0, "centre_eV": -12.84, "lower_mark_eV": -13.2, "upper_mark_eV": -10.4}, "Pt 5d": {"electrons_per_atom": 9.0, "centre_eV": -3.76, "lower_mark_eV": -5.6, "upper_mark_eV": -1.8}, "Zn 3d": {"electrons_per_atom": 10.0, "centre_eV": -7.46, "lower_mark_eV": -7.9, "upper_mark_eV": -7.1}, "Si 3p": {"electrons_per_atom": 3.2, "centre_eV": -3.16, "lower_mark_eV": -7.3, "upper_mark_eV": -0.4}}, "states_at_the_fermi_level_per_eV_per_atom": 0.44, "mean_states_per_eV_per_atom_in_ranges_from_the_fermi_level": {"−1.5 to 0 eV": 0.54, "−0.3 to 0 eV": 0.48, "0 to 0.3 eV": 0.4, "0 to 1.5 eV": 0.33}, "shares_at_the_fermi_level_percent": {"Si 3p": 47, "Ba 5d": 22, "Pt 5d": 18, "the rest": 13}, "states_at_the_fermi_level_per_eV_per_atom_of_its_element": {"Ba 5d": 0.47, "Pt 5d": 0.26, "Zn 3d": 0.016, "Si 3p": 0.51}}, "ground_state": {"method": "r²SCAN", "program": "our DFT code", "energy_above_hull_meV_per_atom": 121, "magnetic_order": "none"}, "notes_on_the_results": {"notes": ["Within 1.5 eV of the Fermi level the density of states, per eV and atom and averaged over about 0.1 eV, is highest (0.64) at −0.45 eV. It stays above half of that from −1.98 to +0.62 eV, which reaches beyond those 1.5 eV. Within 1.5 eV of the Fermi level it is lowest (0.23) at the upper end of that range."]}, "run_times": {"this_property": ["Our DFT code, r²SCAN single point with density of states, 2 runs (10 atoms, 256 k-points, 1,575-point k-mesh for the density of states): 28 to 29 s each on 16 vCPUs (AMD EPYC).", "Of these, the runs added for the analysis of the shells (methods run: r²SCAN) used 7.5 vCPU-minutes.", "Of these, the runs added for the analysis of the Fermi level (methods run: r²SCAN) used 7.7 vCPU-minutes.", "A calculation may also rest on runs that weren't added for it."]}}